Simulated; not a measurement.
{"formula": "InWOF2", "space_group": "P4/mmm", "property": "relaxed structure and formation energy", "method": {"name": "r²SCAN+U (U = 3 eV on W)", "program": "dft", "known_error": "On oxides and halides with a U in our tests, it missed measured formation enthalpies by 0.03 eV per atom and volumes by 1% on average. Its competing phases and elements may have used any of our builds. Put on one zero, their energies agreed within 0.13 meV per atom in nine of ten, but about one magnetic run in fifty ended in another state."}, "notes": ["The values with spin–orbit coupling rest on a further run, with no atom moved and the spins started along c. All the others leave it out.", "The hull is built from a list of measured and predicted phases of these elements, in the same method. Most of those were relaxed by a learned potential and then loosely by DFT, which in a few left the potential's cell as it was.", "The energies of the metals with a U, and of O₂, F₂ and Cl₂, each have a shift that is fitted to measured formation enthalpies.", "In our tests on fluorides of Cr and Co, the method favoured the metal's higher valence by about 0.2 eV per metal atom, which bears on the energy above the hull.", "The formation energy is relative to tetragonal In, W's fitted energy, O₂'s fitted energy and F₂'s fitted energy.", "Our list of phases has no other structure of this formula, so none was compared.", "Its gap is called direct or indirect in the zone of the magnetic cell, which is twice as large as the crystal's primitive cell and folds its bands.", "The formation energy isn't corrected for spin–orbit coupling.", "The gap in r²SCAN+U may be too narrow, but a U on Mo or W can also open a gap in a crystal that is really a metal.", "The magnetic orders were compared without spin–orbit coupling, which is strong on W, and can change which is lowest.", "r²SCAN+U can choose the wrong magnetic order, or give one to a crystal that really has none."], "caution": "Some of these results are doubtful; see the notes after them.", "values": {"formation_energy_eV_per_atom": -1.677, "energy_above_hull_meV_per_atom": 460, "band_gap_eV": 0.47, "gap_is_direct": false, "least_direct_gap_eV": 0.63, "density_g_per_cm3": 7.8, "volume_Å3_per_atom": 15.01, "magnetic_order": "antiferromagnetic", "kind_of_order_is_decided_in_this_method": true, "net_moment_μB_per_formula_unit": 0.0, "band_gap_with_spin_orbit_eV": 0.42, "dimensions_of_bonding": 3, "is_polar": false, "nearest_neighbours_Å": {"W–O": 2.06, "W–F": 2.13, "In–F": 2.97}, "neighbours": {"In": "8 F at 2.97 Å [distorted InF₈ cube]", "W": "2 O at 2.06 Å and 4 F at 2.13 Å [WO₂F₄ octahedron]", "O": "2 W at 2.06 Å (180° apart)", "F": "2 W at 2.13 Å (180° apart) and 4 In at 2.97 Å"}, "shortest_distances_of_other_pairs_Å": {"In–O": 3.01, "In–W": 3.65}, "lowest_mixture_of_other_formulas": [{"formula": "InF3", "space_group": "R-3c", "share_of_atoms": 0.48, "formation_energy_eV_per_atom": -2.82, "structure_is_from": "the Materials Project"}, {"formula": "InWO4", "space_group": "Cmmm", "share_of_atoms": 0.24, "formation_energy_eV_per_atom": -2.081, "structure_is_by_analogy": true}, {"formula": "W", "share_of_atoms": 0.16}, {"formula": "InOF", "space_group": "Fddd", "share_of_atoms": 0.12, "formation_energy_eV_per_atom": -2.36, "structure_is_from": "the Materials Project"}], "energy_above_that_mixture_meV_per_atom": 460}, "structure": {"cell": {"a": 4.263, "c": 4.13}, "sites": [["In", "1a", 0, 0, 0], ["W", "1d", 0.5, 0.5, 0.5], ["O", "1c", 0.5, 0.5, 0], ["F", "2e", 0, 0.5, 0.5]], "relaxed_in": "r²SCAN+U (U = 3 eV on W)", "before_relaxation": {"source": "a calculated one from the Alexandria database", "space_group": "P4/mmm", "cell": {"a": 4.314, "c": 4.266}, "sites": [["In", "1a", 0, 0, 0], ["W", "1d", 0.5, 0.5, 0.5], ["O", "1c", 0.5, 0.5, 0], ["F", "2e", 0, 0.5, 0.5]]}}, "notes_on_the_results": {"notes": ["DFT reaches this structure both by itself and after a learned potential has taken the relaxation's first steps. No distortion of lower symmetry was looked for, except any that an order of spins or orbitals brings, so the crystal may be unstable against one.", "Through its 8 F, In shares faces with 2 In, edges with 4 In and 8 W, and corners with 8 In. Through its 2 O and 4 F, W shares edges with 8 In, and corners with 6 W (W–O/F–W 180°).", "The lowest calculated mixture of competing phases rests on the fitted energy of W, with which that metal's compounds are usually off by 0.1 eV for each of its atoms, and seldom by over 0.3. Alloys and other metal-rich compounds of W are left out in r²SCAN+U, and one of them might lower the mixture.", "Occupations of the d shells' natural orbitals, out of 1 for each spin, with U = 3 eV on W: W, majority 0.99, 0.98 × 2, 0.26, 0.17 and minority 0.24, 0.16 × 2, 0.15, 0.07."]}, "run_times": {"relaxation_and_ground_state": ["The learned potential PET-MAD, first guess at the structure, which DFT may not use (5 atoms): 16 s on 4 vCPUs (AMD EPYC).", "r²SCAN+U single point, 11 runs (spin-polarised): from 8 s (5 atoms, 250 k-points, light settings) to 23 s (10 atoms, 128 k-points, light settings) on 4 vCPUs (Intel Xeon), summing to 2.2 min.", "r²SCAN+U search for the lowest filling of the orbitals, 2 runs (5 atoms, 36 k-points, spin-polarised, light settings): 8 to 27 s each on 4 vCPUs (Intel Xeon).", "r²SCAN+U relaxation, 5 runs (5 atoms): from 12 s (490 k-points, 2 steps) to 35 s (500 k-points, spin-polarised, 7 steps) on 4 vCPUs (Intel Xeon), summing to 1.8 min.", "r²SCAN+U relaxation, 3 runs (spin-polarised): from 10 s (5 atoms, 1,134 k-points, 4 steps) to 14 s (10 atoms, 7×7×7 k-mesh, 2 steps) on 16 vCPUs (Intel Xeon), summing to 36 s.", "r²SCAN+U single point (5 atoms, 250 k-points, light settings): 7 s on 4 vCPUs (Intel Xeon).", "r²SCAN+U single point with band energies, 2 runs (10 atoms, 7×7×7 k-mesh, spin-polarised): 10 s (bands at 96 k-points) and 12 s (bands at 39 k-points) on 16 vCPUs (Intel Xeon).", "r²SCAN+U single point with band energies, 2 runs (10 atoms, spin-polarised): 12 s (75 k-points, bands at 9 k-points) and 26 s (7×7×7 k-mesh, bands at 28 k-points) on 4 vCPUs (Intel Xeon).", "r²SCAN+U+SOC single point with band energies (10 atoms, 75 k-points, bands at 9 k-points): 43 s on 4 vCPUs (Intel Xeon).", "Together these used 41 vCPU-minutes."]}}